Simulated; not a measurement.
{"formula": "Pt2CoGa", "space_group": "P4/mmm", "property": "altermagnetism and spin splitting", "method": {"name": "r²SCAN", "program": "dft", "known_error": "Its classing of a given order agreed with a second analysis for all 137 antiferromagnets in our tests, so it is as sure as the calculated order and structure."}, "notes": ["The values leave out spin–orbit coupling.", "The remaining notes are on the crystal's structure and ground state.", "r²SCAN puts the magnetic metals Cr, Fe and Co too low in energy beside many of their compounds, so one that has been made can seem unstable, most of all where that element is among its competing phases.", "r²SCAN can give a metal moments that are too large, or that the real one lacks, and can choose the wrong order."], "values": {"is_altermagnet": false, "largest_spin_moment_within_a_sphere_μB": 2.1}, "structure": {"cell": {"a": 3.932, "c": 3.63}, "sites": [["Pt", "2e", 0, 0.5, 0.5], ["Co", "1a", 0, 0, 0], ["Ga", "1c", 0.5, 0.5, 0]], "relaxed_in": "r²SCAN", "starting_structure": "a calculated one from the Alexandria database"}, "ground_state": {"method": "r²SCAN", "program": "dft", "energy_above_hull_meV_per_atom": 28, "magnetic_order": "antiferromagnetic"}, "notes_on_the_results": {"notes": ["In the calculated order, spins are parallel out to 3.63 Å, and opposed in all of the Co–Co pairs at 3.93 Å and in all at 5.35 Å. The real crystal's pattern can be another.", "It isn't an altermagnet, since a translation takes one spin's atoms to the other's, which makes the two spins' bands the same at every k-point. None of the orders that were searched is one."]}}